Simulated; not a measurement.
{"property": "adsorption energy", "adsorbate": "CHF3", "adsorbate_name": "trifluoromethane", "adsorbate_formula": "CHF3", "surface": "bare hexagonal La₂O₃(0001)", "series": ["Adsorption of the fluoromethanes on bare hexagonal La₂O₃(0001), changing the number of F", "Adsorption of compounds of C on bare hexagonal La₂O₃(0001), changing the ligands", "Adsorption of CHF3 on bare oxides, changing the oxide"], "definition": "The energy of the slab with one adsorbate, less those of the relaxed clean slab and the free adsorbate, so that a negative one means binding. It has no zero-point, thermal or spin–orbit term.", "method": "Plane-wave PAW DFT, with a dipole correction and Gaussian smearing of 0.01 eV, extrapolated to none. r²SCAN+rVV10 relaxed the slabs at a cutoff of 570 eV with the Γ point. rev-vdW-DF2, RPBE-D3, HSE06-D3 and ωB97M-V are self-consistent single points on those structures, at 510 eV (570 for ωB97M-V). D3 is the dftd3 library's, with zero damping for RPBE and Becke–Johnson damping for HSE06. The free adsorbate is in a box, at Γ. The DFT code's cutoffs are the middle of a smooth edge, and its single points have its search for lower electronic states. The slab's runs have no spin, and that with the adsorbate was tested for a magnetic state.", "slab": "The slab was cut from the bulk crystal, with 2 layers of five planes, of which the lowest is held. Its back is bare and relaxed. Its cell has 54 O and 36 La, and one adsorbate on one side, which is 0.83 per nm².", "search": "The learned potential PET-MAD with D3 and another learned potential proposed poses from 208 starts and 48 further moves. DFT took a few steps in 10 trials, and went on to relax 4. The search was for the whole molecule, and didn't look for its reactions, whose products may lie much lower. Starts were put in contact, so a barrier may lie between the gas and a structure here.", "known_errors": "Against 25 measured energies of small molecules on bare MgO, TiO₂ and ZnO, r²SCAN+rVV10 passed our check. It missed them by 0.12 eV on average (20% of their mean), always binding too strongly, and changes between like cases by 0.08 eV (23%). The other methods' errors in the energies were 9% in rev-vdW-DF2, 17% in RPBE-D3, 24% in HSE06-D3 and 19% in ωB97M-V. None of those adsorbates had F, so this case counts as unchecked. In 76 adsorptions of molecules on silicon and, less often, its oxide and nitride, mostly weak ones, the mean differences from our values corrected to CCSD(T) were 8% (0.05 eV) for r²SCAN+rVV10, 10% for rev-vdW-DF2, 12% for ωB97M-V, 15% for RPBE-D3 and 17% for HSE06-D3. In 70 random cases, two searches that were at least as thorough as this one differed by over 0.05 eV in five (by up to 1.2 eV, or about 50%), and in a sixth only one of them found a minimum with the molecule whole. So a lower structure is missed in a few per cent or more. In 25 cases, 1.3 to 2 times the area moved the energy by 0.02 eV on average (1%), and 0.19 at most. In 27 cases on nine crystalline faces, a slab half as thick again moved it by 0.01 eV on average (1%) and 0.08 at most, but on rutile TiO₂(110) the thickness moved it by up to 0.3 eV (12%).", "adsorption_energy_eV": {"r²SCAN+rVV10": -0.39, "rev-vdW-DF2": -0.27, "RPBE-D3": -0.21, "HSE06-D3": -0.35, "ωB97M-V": -0.38}, "agreement": "The 5 functionals agree on the sign. They span 0.18 eV, or 46% of r²SCAN+rVV10's value.", "in_r²SCAN+rVV10": {"geometry": {"about": "A bond here is a distance within 0.4 Å of the sum of two covalent radii, or 0.3 Å with H.", "binding": "1 of its F is bonded to 1 La of the surface.", "bonds_to_the_surface": {"adsorbate F (which had bonds to 1 C) to surface La (which had bonds to 6 O)": {"ang": [2.95], "bond_index_ICOBI": [0.09]}}, "height_of_its_lowest_F_over_the_outermost_O_ang": 2.3, "its_most_changed_bonds_free_and_adsorbed_ang": {"C–F": [[1.339, 1.353], [1.338, 1.347], [1.338, 1.332]], "C–H": [[1.091, 1.087]]}, "largest_move_in_the_slab_but_for_H_ang": {"O": 0.05}, "shortest_distance_to_its_periodic_images_ang": 9.64}, "parts_of_the_energy_eV": {"straining_the_slab": 0.02, "straining_the_adsorbate": 0.01, "joining_the_two_in_those_shapes": -0.42}, "rVV10's_term_within_the_whole_eV": -0.17, "bader_charges_e": {"net_on_the_adsorbate's_atoms": -0.03, "at_its_closest_bonds_before_and_after": {"adsorbate F (which had bonds to 1 C)": [-0.67, -0.69], "surface La (which had bonds to 6 O)": [2.09, 2.1]}}, "dipole_of_the_free_adsorbate_debye": 1.56, "shift_of_the_vacuum_level_on_adsorption_eV": 0.04, "vibrations": {"about": "Harmonic and unscaled. The slab is fixed. Modes against the surface are rough, and those under 100 cm⁻¹ aren't listed.", "free_per_cm": [3102, 1376, 1375, 1133, 1128, 1125, 696, 503, 503], "adsorbed_per_cm": [3157, 1383, 1314, 1140, 1103, 1070, 690, 506, 499, 114], "change_of_zero_point_energy_on_adsorption_eV": 0.02}, "other_relaxed_structures": [{"binding": "2 of its F are each bonded to 1 La of the surface.", "closest_bonds": ["adsorbate F (which had bonds to 1 C) to surface La (which had bonds to 6 O), 3.02 Å", "adsorbate F (which had bonds to 1 C) to surface La (which had bonds to 6 O), 3.04 Å"], "energy_from_the_same_zero_eV": -0.39}, {"binding": "Its F is near enough to the surface's La for a long or partial bond.", "closest_bonds": ["adsorbate F (which had bonds to 1 C) to surface La (which had bonds to 6 O), 3.16 Å"], "energy_from_the_same_zero_eV": -0.3}], "structure": {"about": "In Å, from the slab's nearest atom, with z along the outward normal.", "cell_ang": [[11.786, 0.0, 0.0], [-5.893, 10.207, 0.0], [0.0, 0.0, 27.0]], "adsorbate": ["C 0.72 0.62 2.73", "H -0.08 -0.03 2.38", "F 1.91 0.18 2.27", "F 0.79 0.69 4.06", "F 0.53 1.87 2.26"], "nearest_atoms_of_the_slab": ["O 0.00 0.00 0.00", "La 0.03 2.29 -0.61", "O 3.98 0.03 -0.07", "La 2.00 -1.10 -0.61", "O 2.01 3.43 -0.08", "O -1.93 3.43 -0.03", "La -1.94 -1.12 -0.67", "La 3.98 2.30 -0.64", "O 2.00 -3.37 -0.02", "O 1.97 1.13 -2.13"]}}, "orbital_levels_from_the_vacuum_eV": {"about": "A thin slab's edges differ from a thick crystal's, and may be those of either face. An empty level within 1.2 eV of the vacuum is left out.", "r²SCAN+rVV10": {"clean_slab_over_the_whole_zone": {"highest_filled": -5.74, "lowest_empty": -1.34}, "free_adsorbate": {"highest_filled": -9.95}, "clean_slab_on_the_mesh": {"highest_filled": -5.81, "lowest_empty": -1.34}, "with_the_adsorbate_on_the_mesh": {"highest_filled": -5.84, "lowest_empty": -1.38, "shares_of_those_on_the_adsorbate": [0.0, 0.0]}}, "HSE06": {"clean_slab_over_the_whole_zone": {"highest_filled": -6.36}, "free_adsorbate": {"highest_filled": -11.04}, "clean_slab_on_the_mesh": {"highest_filled": -6.44}, "with_the_adsorbate_on_the_mesh": {"highest_filled": -6.49, "shares_of_those_on_the_adsorbate": [0.0]}}}, "runs_below": "They are those on the slab with its adsorbate, and any that ran out of memory. The references' had like inputs, and are left out with their warnings. The first steps were stopped after six on purpose, which the DFT code can call a failure.", "run_times": ["relaxations with a learned potential, and not DFT (95 atoms): 14 s on one shared H100.", "search for poses with the learned potential PET-MAD-S 1.6.0 and D3 (95 atoms): 1,044 s on 16 vCPUs (AMD EPYC).", "r²SCAN+rVV10 first steps from several poses in the DFT code, 3 runs (95 atoms): 241 to 638 s each on 8 vCPUs (AMD EPYC, Intel Xeon).", "r²SCAN+rVV10 relaxation (95 atoms): 247 s on 8 vCPUs (Intel Xeon).", "r²SCAN+rVV10 forces at displaced structures, for vibrations, in the DFT code (95 atoms): 1,198 s on 8 vCPUs (Intel Xeon).", "r²SCAN+rVV10 single point, 3 runs (95 atoms): 166 to 343 s each on 8 vCPUs (AMD EPYC, Intel Xeon).", "rev-vdW-DF2 and RPBE single points (95 atoms): 51 s on 8 vCPUs (AMD EPYC).", "HSE06 single point (95 atoms): 484 s on 8 vCPUs (Intel Xeon).", "ωB97M-V single point (95 atoms): 1,556 s on 8 vCPUs (AMD EPYC)."]}